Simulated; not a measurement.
{"formula": "Li2PbGeCl6", "space_group": "R3", "property": "relaxed structure and formation energy", "method": {"name": "r²SCAN+rVV10", "program": "dft"}, "notes": ["A learned potential took the relaxation's first steps, and DFT finished it. No distortion of lower symmetry was looked for, except any that an order of spins or orbitals brings, so the crystal may be unstable against one.", "The values with spin–orbit coupling rest on a further run, with no atom moved. All the others leave it out. In our tests on four compounds of Pb, formation energies lay 0.12 eV per atom below measured enthalpies on average without the coupling, and 0.03 below with it.", "The hull is built from a list of measured and predicted phases of these elements, in the same method. Most of those were relaxed by a learned potential and then loosely by DFT, which in a few left the potential's cell as it was.", "Without spin–orbit coupling, which lowers free atoms of Tl, Pb, Bi and Po, the cohesive energy is too high.", "A label such as Li1 counts that element's sites, in the structure's order.", "The formation energy is relative to bcc Li, fcc Pb, diamond Ge and Cl₂ molecules.", "Our list of phases has no other structure of this formula, so none was compared.", "Without spin–orbit coupling, the gap in r²SCAN+rVV10 of a halide of Tl or Pb is typically about 10% too narrow.", "With spin–orbit coupling a gap in r²SCAN+rVV10 is usually too narrow, so it needn't be nearer the real one than the gap without."], "values": {"formation_energy_eV_per_atom": -1.536, "energy_above_hull_meV_per_atom": 42, "cohesive_energy_eV_per_atom": 3.36, "band_gap_eV": 4.06, "gap_is_direct": false, "least_direct_gap_eV": 4.15, "density_g_per_cm3": 3.56, "volume_Å3_per_atom": 23.63, "magnetic_order": "none", "formation_energy_with_spin_orbit_eV_per_atom": -1.505, "band_gap_with_spin_orbit_eV": 3.48, "least_direct_gap_with_spin_orbit_eV": 3.59, "dimensions_of_bonding": 3, "is_polar": true, "nearest_neighbours_Å": {"Li–Cl": 2.4, "Ge–Cl": 2.46, "Pb–Cl": 2.77}, "neighbours": {"Li1": "6 Cl (3 at 2.53 and 3 at 2.55 Å) [LiCl₆ octahedron, angles 86 to 94°]", "Li2": "6 Cl (3 at 2.40 and 3 at 2.74 Å) [LiCl₆ octahedron, uneven bonds, angles 76 to 102°]", "Pb": "6 Cl (3 at 2.77 and 3 at 3.05 Å)", "Ge": "6 Cl (3 at 2.46 and 3 at 3.03 Å) [GeCl₃ trigonal pyramid]", "Cl1": "2 Li at 2.40 and 2.55 Å, 1 Pb at 2.77 Å and 1 Ge at 3.03 Å", "Cl2": "1 Ge at 2.46 Å, 2 Li at 2.53 and 2.74 Å and 1 Pb at 3.05 Å"}, "shortest_distances_of_other_pairs_Å": {"Li–Pb": 3.42, "Li–Ge": 3.44}, "lowest_mixture_of_other_formulas": [{"formula": "LiCl", "space_group": "Fm-3m", "share_of_atoms": 0.4, "formation_energy_eV_per_atom": -2.126, "structure_is_from": "the Materials Project"}, {"formula": "PbCl2", "space_group": "Pnma", "share_of_atoms": 0.3, "formation_energy_eV_per_atom": -1.464, "structure_is_from": "the Materials Project"}, {"formula": "GeCl4", "space_group": "P2_1/c", "share_of_atoms": 0.25, "formation_energy_eV_per_atom": -1.155, "structure_is_from": "the Materials Project"}, {"formula": "Ge", "share_of_atoms": 0.05}], "energy_above_that_mixture_meV_per_atom": 42}, "structure": {"cell": {"a": 6.799, "c": 17.704}, "sites": [["Li", "3a", 0, 0, 0], ["Li", "3a", 0, 0, 0.4803], ["Pb", "3a", 0, 0, 0.1933], ["Ge", "3a", 0, 0, 0.6744], ["Cl", "9b", 0.0102, 0.3996, 0.7535], ["Cl", "9b", 0.016, 0.5896, 0.256]], "relaxed_in": "r²SCAN+rVV10", "before_relaxation": {"source": "a calculated one from the Alexandria database", "space_group": "R3", "cell": {"a": 6.901, "c": 18.553}, "sites": [["Li", "3a", 0, 0, 0], ["Li", "3a", 0, 0, 0.4756], ["Pb", "3a", 0, 0, 0.1879], ["Ge", "3a", 0, 0, 0.6716], ["Cl", "9b", 0.012, 0.3916, 0.7546], ["Cl", "9b", 0.0173, 0.6015, 0.2585]]}}, "notes_on_the_results": {"notes": ["Through its 6 Cl, Li1 shares a face with 1 Pb, edges with 3 Ge, and corners with 6 Li (Li–Cl–Li 144 to 153°) and 3 Pb. Through its 6 Cl, Li2 shares a face with 1 Ge, edges with 3 Pb, and corners with 6 Li (Li–Cl–Li 144 to 153°) and 3 Ge. Through its 6 Cl, Pb shares a face with 1 Li, edges with 3 Li, and corners with 3 Li and 6 Ge. Through its 6 Cl, Ge shares a face with 1 Li, edges with 3 Li, and corners with 3 Li and 6 Pb.", "No moments survive from a start with parallel spins.", "The band gap is indirect, from Γ to the zone-boundary point k = (0, 0.5, 1). The least direct gap lies at a point near k = (0.34, −0.28, 0.47). Here k is in the reciprocal axes of the conventional cell."], "on_the_method": {"known_error": "On compounds with a large volume per atom in our tests, it missed measured formation enthalpies by 0.06 eV per atom and volumes by 1.7% on average. Its competing phases and elements may have used any of our builds. Put on one zero, their energies agreed within 0.13 meV per atom in nine of ten, but about one magnetic run in fifty ended in another state."}}, "run_times": {"relaxation_and_ground_state": ["The learned potential PET-MAD, first guess at the structure, which DFT may not use (10 atoms): 7 s on 4 vCPUs (AMD EPYC).", "r²SCAN+rVV10 single point, 3 runs (10 atoms): from 9 s (3×3×3 k-mesh) to 24 s (196 k-points) on 4 vCPUs (Intel Xeon), summing to 48 s.", "r²SCAN+rVV10 relaxation (10 atoms, 50 k-points, 10 steps): 15 s on 16 vCPUs (Intel Xeon).", "r²SCAN+rVV10 single point with band energies, 3 runs (10 atoms, 50 k-points): from 11 s (bands at 15 k-points) to 22 s (bands at 25 k-points) on 4 vCPUs (Intel Xeon), summing to 53 s.", "r²SCAN+rVV10+SOC single point with band energies, 2 runs (10 atoms, 3×3×3 k-mesh): 9 s (bands at 10 k-points) and 9 s (with a search for the band edges over many further k-points) on 16 vCPUs (Intel Xeon).", "Together these used 16 vCPU-minutes."]}}